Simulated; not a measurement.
{"step": "Co(tmeda)Cl2* + SiI3* → Co(tmeda)Cl* + SiClI3*", "abbreviations": {"tmeda": "tetramethylethylenediamine, C6H16N2"}, "face": "CoSi(100)", "about": "Part of a network of reactions for the thermal atomic layer deposition of CoSi on itself. The slab was cut from the crystal at rev-vdW-DF2's lattice (a = 4.419 Å), and is 7.5 Å thick, with its lowest 50% of atoms held and Co and Si outermost. In rev-vdW-DF2 it had the lowest surface energy, by only 1 to 3%, of 29 endings of 6 low-index faces that aren't polar, each in its smallest cell, at chemical potentials midway between those of the film's equilibria with its two neighbouring solids. In rev-vdW-DF2's tests of this slab with Cl, CO and an adatom, a finer k-mesh than the energies' moved an energy of adsorption by up to 0.008 eV (0.5%), a wider cell (where the site was the same) by 0.005 eV (0.3%), and more held layers by 0.01 eV (0.7%), where the percentages are of those energies' mean size. The clean slab has no moment in rev-vdW-DF2, but r²SCAN+rVV10 has a magnetic state that is 20 meV an atom lower, which isn't used.", "method": "Plane-wave PAW DFT in our DFT code. rev-vdW-DF2 made the structures and vibrations, from starts that learned potentials proposed, and r²SCAN+rVV10, optB88-vdW and RPBE are single points on those structures. optB88-vdW is close kin to rev-vdW-DF2, so their agreement shows little, and RPBE has no dispersion, so it binds large fragments too weakly. A star marks what is adsorbed. Each fragment is alone in its cell on a clean face, where a film that grows is crowded and rough. Energies are electronic, with no zero-point energy unless they say so. The slab is Co64Si64, with its lowest 64 atoms held, in a cell of 1.56 nm² by 30 Å, with a dipole correction. Its k-mesh is 2×2 shifted for structures and 2×2 shifted for energies, which are extrapolated from a Gaussian smearing of 0.2 eV. Each energy had a search for lower electronic states. rev-vdW-DF2's also tested for a magnet, and the other methods have spin only where it found one. Wavenumbers are with the slab held still, so by the reduced mass the stretch of a bond to one of its atoms is too low, by up to about half where that atom is much the lighter. Reactants and products are each at their lowest found, and apart, from runs that aren't among those timed here. For a metal complex that any cycle doses, a whole silane, H2, O2, O3 and N2O, that is only among the forms in which it lands from the gas. Atoms count as bonded within 1.22 times the sum of their covalent radii plus 0.1 Å, and hollows of different stacking aren't told apart.", "search": "The learned potential PET-MAD began 54 scans and 120 guesses with the bonds half made, and refined the lowest, which it also tried at 72 other places. Another learned potential climbed from 32 copies of the lowest tops. A second search began from a low pose of Co(tmeda)Cl2* that DFT had relaxed. DFT tried 2 of the lowest paths, and a lower one may exist. Moves between sites and conformers are taken to be faster than the step. One calculator jumped between all these structures, which is the likely cause of any warning on its trajectory's energy. This is a second and harder search, whose top is given in place of the first one's.", "known_errors": ["Against 15 barriers of small molecules on Ru, Rh, Ir and NiAl, derived from measurements (three are those of functionals that match molecular beams, one of them RPBE), the mean absolute error was 0.41 eV (46% of the mean size) in rev-vdW-DF2, 0.50 (55%) in r²SCAN+rVV10, 0.35 (39%) in optB88-vdW and 0.16 (18%) in RPBE. On average rev-vdW-DF2 put the 7 from the gas 0.56 eV (77%) too low, the 5 splittings on the surface 0.29 eV (31%) too low and the 3 recombinations 0.28 eV (22%) too high. In rev-vdW-DF2, 29 differences between them of over 0.2 eV (0.87 on average) were 58% off, and 86% had the right sign. So rev-vdW-DF2 missed our pass mark (0.2 eV and 25%, with differences under 50% off and 85% right in sign). RPBE met it. Trends between faces are barely tested. No measured case had a halogen, a precursor or a large ligand, or was on Mo or a silicide.", "In all 26 whole reactions that were checked against tabulated enthalpies (of metal halides, carbonyls and RuO₄), all four methods put the way from the gaseous precursor to the film too far uphill, by a mean 1.6 to 1.9 eV a molecule (47% to 57% of the mean size). Their spread doesn't show this error, and how it's shared among the steps is unknown.", "A random 162 steps were searched again on PET-MAD alone, about three times as hard and from another seed. In rev-vdW-DF2 its top was over 0.1 eV lower (about 14% of a typical barrier) in 24, and that much higher in 11. Only 10 of the lower ones were converged saddles that lead to the products, and those were at most 0.5 eV lower.", "As a test of the program alone, VASP made r²SCAN+rVV10 single points on the same structures for 1099 steps of smaller fragments without spin. Its barriers differed from our DFT code's by a mean 0.004 eV (0.6% of their mean size), and by at most 0.03."], "outcome": "The top is a saddle that was converged on DFT's forces, with a negative curvature along its mode. DFT relaxations from its two sides gave the structures before and after it. Those could stop at 0.05 eV/Å, so either may be a shelf and no true minimum.", "top_above_the_reactants_eV": {"rev-vdW-DF2": 1.69, "r²SCAN+rVV10": 1.83, "optB88-vdW": 1.57, "RPBE": 1.36, "range": "0.47 eV, 29% of their mean size (0.26 eV without RPBE)"}, "reaction_energy_eV": {"rev-vdW-DF2": 0.41, "r²SCAN+rVV10": 0.45, "optB88-vdW": 0.4, "RPBE": 0.4, "range": "0.05 eV, 12% of their mean size (0.05 eV without RPBE)", "signs": "agree"}, "rates": {"about": "By transition-state theory, at kT/h over the highest in free energy of the top and the two sides, with no tunnelling, diffusion or count of equivalent paths. Where two fragments meet, a constant is per site, and is to be multiplied by both coverages. The adsorbate's atoms vibrate harmonically on a rigid slab, with imaginary modes and those under 50 cm⁻¹ raised to that, which understates the entropy of what is loosely bound.", "°C": [200, 300, 400], "forward": {"rev-vdW-DF2_zero_point_change_to_the_top_eV": -0.06, "rev-vdW-DF2_prefactor_over_the_top_at_300_°C_per_s": "4.0e+13", "log10_rate_constant_per_s": {"rev-vdW-DF2": [-3.9, -0.8, 1.4], "r²SCAN+rVV10": [-5.3, -2.0, 0.4], "optB88-vdW": [-2.6, 0.3, 2.3], "RPBE": [-0.3, 2.1, 3.9], "range": [5.0, 4.1, 3.5], "range_without_RPBE": [2.7, 2.3, 1.9]}}, "backward": {"rev-vdW-DF2_zero_point_change_to_the_top_eV": -0.06, "rev-vdW-DF2_prefactor_over_the_top_at_300_°C_per_s": "2.5e+13", "log10_rate_constant_per_s": {"rev-vdW-DF2": [0.3, 2.6, 4.3], "r²SCAN+rVV10": [-0.7, 1.8, 3.6], "optB88-vdW": [1.5, 3.6, 5.1], "RPBE": [3.7, 5.4, 6.7], "range": [4.4, 3.6, 3.1], "range_without_RPBE": [2.2, 1.8, 1.5]}}}, "in_rev-vdW-DF2": {"apart": {"Co(tmeda)Cl2*": "Co to 2 Co and 2 Si; N to 1 Co; Cl to 1 Co (×2)", "SiI3*": "I to 1 Co (×2); Si to 1 Co", "Co(tmeda)Cl*": "Co to 2 Co and 2 Si; N to 1 Co; Cl to 1 Co", "SiClI3*": "Si to 1 Si; I to 1 Co (×3)"}, "along_the_path": {"before": {"eV_against_the_top_on_the_structures_mesh": -0.11, "parting_Co1–Cl27_Å": 2.38, "forming_Cl27–Si29_Å": 3.42, "bonded": "Co to 1 Co and 2 Si; Cl to 1 Co (×2); I to 1 Co (×2); Si to 1 Si"}, "top": {"eV_against_the_top_on_the_structures_mesh": 0.0, "parting_Co1–Cl27_Å": 2.99, "forming_Cl27–Si29_Å": 2.85, "bonded": "Co to 1 Co and 2 Si; Cl to 1 Co (×2); I to 1 Co (×2); Si to 1 Si"}, "after": {"eV_against_the_top_on_the_structures_mesh": -0.02, "parting_Co1–Cl27_Å": 3.46, "forming_Cl27–Si29_Å": 2.51, "bonded": "Co to 1 Co and 2 Si; Cl to 1 Co (×2); I to 1 Co (×2); Si to 1 Si"}}, "at_the_top": {"bonds_to_the_slab_Å": {"Co1–Si(s)": [2.15, 2.33], "Co1–Co(s)": [2.52], "Cl26–Co(s)": [2.18], "Cl27–Co(s)": [2.21], "I28–Co(s)": [2.56], "Si29–Si(s)": [2.6], "I30–Co(s)": [2.54]}, "own_bonds_Å": {"Co1–N6": 2.16, "C2–N6": 1.49, "N6–C7": 1.48, "N6–C11": 1.51, "C11–C14": 1.53, "C14–N17": 1.46, "N17–C18": 1.46, "N17–C22": 1.46, "Co1–Cl26": 2.24, "I28–Si29": 2.65, "Si29–I30": 2.71, "Si29–I31": 2.57}, "bader_charge_e": -0.92, "bader_charges_e": {"Co1": 0.16, "C2": 0.29, "N6": -0.92, "C7": 0.29, "C11": 0.27, "C14": 0.34, "N17": -0.94, "C18": 0.33, "C22": 0.33, "Cl26": -0.48, "Cl27": -0.55, "I28": -0.26, "Si29": 0.78, "I30": -0.27, "I31": -0.4}, "work_function_eV": {"clean": 4.79, "with_it": 4.53}, "d_band_centre_of_the_bonded_atoms_when_clean_eV": -1.05, "moment_of_the_cell_μB": 0.66, "largest_move_of_a_slab_atom_Å": 0.18, "wavenumbers_cm-1": "51i 30 36 39 46 54 55 61 72 73 79 84 90 107 115 116 124 126 148 159 163 190 203 222 235 249 256 259 261 264 276 284 302 306 312 339 363 399 443 454 474 553 764 787 887 949 969 993 1017 1034 1064 1079 1081 1112 1133 1154 1184 1201 1250 1281 1308 1343 1369 1382 1392 1401 1410 1413 1419 1424 1430 1432 1436 1442 1446 1447 1455 2785 2809 2818 2893 2896 2902 2964 2970 2982 2994 2996 3026 3033 3037 3049 3062", "structure_Å": "Co1 0.00 0.00 1.43; C2 -0.52 2.19 3.43; H3 -0.73 2.81 2.54; H4 0.55 2.21 3.62; H5 -1.07 2.61 4.29; N6 -0.99 0.80 3.17; C7 -2.45 0.88 2.92; H8 -2.64 1.57 2.09; H9 -2.98 1.25 3.82; H10 -2.83 -0.11 2.66; C11 -0.84 0.01 4.45; H12 -1.40 -0.93 4.30; H13 -1.39 0.58 5.22; C14 0.56 -0.31 4.97; H15 1.27 0.49 4.70; H16 0.50 -0.30 6.09; N17 1.09 -1.58 4.50; C18 2.53 -1.68 4.71; H19 2.80 -1.66 5.79; H20 3.04 -0.85 4.21; H21 2.89 -2.63 4.29; C22 0.43 -2.71 5.14; H23 0.66 -2.76 6.23; H24 0.78 -3.65 4.67; H25 -0.66 -2.67 5.02; Cl26 2.02 0.57 2.20; Cl27 -1.25 -2.58 2.29; I28 -3.94 -5.26 2.52; Si29 -4.10 -2.61 2.41; I30 -6.79 -2.36 2.48; I31 -3.98 -2.19 4.94; Si(s) 0.35 -1.10 -0.59; Si(s) -0.25 1.61 0.03; Co(s) 2.07 0.37 0.03; Co(s) -1.18 -2.72 0.08; Co(s) -4.27 -5.77 0.04; Si(s) -3.39 -1.66 0.09; Co(s) -7.35 -2.70 0.02"}}, "notes": ["Whatever has over nine atoms other than H is in a wider cell than the rest. Each energy is taken against its own cell's clean slab."], "doubts": ["Some of these results are doubtful; see the notes after them."], "notes_on_the_results": {"doubts": ["Co(tmeda)Cl2* has a moment, but r²SCAN+rVV10 would make the whole slab a magnet. So that method ran without spin, and its energy includes rev-vdW-DF2's change with spin, of -0.00 eV.", "The top has a moment, but r²SCAN+rVV10 would make the whole slab a magnet. So that method ran without spin, and its energy includes rev-vdW-DF2's change with spin, of -0.01 eV."]}, "run_times": ["a search for a fragment's poses with the learned potential PET-MAD (155 atoms): 8,469 s on 16 vCPUs (Intel Xeon Platinum 8488C).", "a search for a step's saddles with the learned potential PET-MAD, 2 runs (159 atoms): 11,389 to 13,220 s each on 16 vCPUs (AMD EPYC 9755).", "rev-vdW-DF2 search for a saddle and its ends in our DFT code, with the learned potential PET-MAD choosing the steps, 3 runs (159 atoms): 2,052 to 11,985 s each on 16 vCPUs (AMD EPYC 9755, Intel Xeon, Intel Xeon 6975P-C).", "rev-vdW-DF2 relaxation of a slab in our DFT code (128 atoms): 64 s on 16 vCPUs (AMD EPYC).", "rev-vdW-DF2 single point on a slab in our DFT code, with a search for lower electronic states, 4 runs (128 to 159 atoms): 60 to 2,827 s each on 16 vCPUs (AMD EPYC, Intel Xeon).", "r²SCAN+rVV10 single point on a slab in our DFT code, with a search for lower electronic states, 2 runs (128 to 159 atoms): 351 to 533 s each on 16 vCPUs (AMD EPYC, Intel Xeon).", "optB88-vdW single point on a slab in our DFT code, with a search for lower electronic states, 2 runs (128 to 159 atoms): 91 to 1,368 s each on 16 vCPUs (AMD EPYC, Intel Xeon).", "RPBE single point on a slab in our DFT code, with a search for lower electronic states, 2 runs (128 to 159 atoms): 64 to 888 s each on 16 vCPUs (AMD EPYC).", "searches for saddles and their ends with a learned potential, and not DFT (159 atoms): 36 s on one shared H100.", "rev-vdW-DF2 force constants of an adsorbate by finite differences in our DFT code, 6 runs (159 atoms): 1,404 to 2,595 s each on 16 vCPUs (Intel Xeon)."]}